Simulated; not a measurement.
{"formula": "Y2CoPtO6", "space_group": "P2_1/c", "property": "magnetic ordering temperature, exchange couplings and magnons", "method": {"name": "r²SCAN+U (U = 2.3 eV on Co) fit to collinear orders' energies, with a classical Monte Carlo", "program": "The DFT code and UppASD 6.0.2", "known_error": "On oxides and fluorides with a U it was mostly too low, and came within a quarter of the measured ordering temperature for 7 of 9 in our first test but only 1 of 11 in a second, where it gave 0.1 to 2 times the measured one, and it was far too high for a ferromagnetic iodide."}, "notes": ["The couplings are from the energies of collinear orders, with the relaxed crystal held. 18 runs were made, in cells of up to 40 atoms. The k-meshes have 24 to 48 points.", "The Curie–Weiss temperature is much rougher than an ordering temperature, and can have the wrong sign where couplings compete.", "A coupling's neighbours are the number of such pairs that an atom of its first site has, on average.", "With the same couplings, quantum spins S would have mean-field and Curie–Weiss temperatures (S + 1)/S times as large as these classical ones.", "With a U the couplings and magnons may still be too strong. Classical spins order too low, which can hide that in the temperature.", "The values leave out spin–orbit coupling.", "The remaining notes are on the crystal's structure and ground state.", "In our tests on oxides, the gap in r²SCAN with a U missed measured ones by 0.5 eV on average, and was about as often too wide as too narrow.", "r²SCAN+U can choose the wrong magnetic order, or give one to a crystal that really has none."], "structure": {"cell": {"a": 5.288, "b": 5.739, "c": 9.284, "beta": 124.87}, "sites": [["Y", "4e", 0.2258, 0.0764, 0.7503], ["Co", "2a", 0, 0, 0], ["Pt", "2d", 0.5, 0, 0.5], ["O", "4e", 0.1267, 0.1884, 0.4406], ["O", "4e", 0.259, 0.6968, 0.4383], ["O", "4e", 0.3762, 0.0493, 0.2518]], "relaxed_in": "r²SCAN+U (U = 2.3 eV on Co)", "starting_structure": "a guess, made by putting other elements into a known structure and scaling its cell"}, "values": {"curie_temperature_K": 9.7, "mean_field_temperature_K": 12, "curie_weiss_temperature_K": 12, "model_keeps_the_order": true, "magnon_bandwidth_meV": 3.5, "spin_wave_stiffness_meV_Å2": 11, "exchange_stiffness_pJ_per_m": 0.12, "mean_spins_with_what_they_induce_μB": {"Co": 3.0}, "chief_couplings": [{"pair": "Co–Co", "distance_Å": 5.29, "neighbours": 2, "J_meV": 0.01}, {"pair": "Co–Co", "distance_Å": 5.45, "neighbours": 4, "J_meV": 0.36}, {"pair": "Co–Co", "distance_Å": 5.45, "neighbours": 4, "J_meV": 0.14}, {"pair": "Co–Co", "distance_Å": 7.62, "neighbours": 2, "J_meV": 0.48}, {"pair": "Co–Co", "distance_Å": 7.8, "neighbours": 2, "J_meV": 0.11}]}, "ground_state": {"method": "r²SCAN+U", "program": "dft", "energy_above_hull_meV_per_atom": 28, "magnetic_order": "ferromagnetic"}, "notes_on_the_results": {"notes": ["They are fitted to E = −Σ J e·e over pairs of unit vectors, so a positive J favours parallel spins. There are 7 couplings, out to 9.3 Å, which take in those of longer bonds. Of the couplings, 2 are too small to tell from none, and taken as none. The fit has no separate term for 3 bonds within that reach, the shortest at 7.80 Å, so their couplings are either missing or taken in by others. The fit misses the energies by 0.01 meV per spin, where those energies span 2.7 meV per spin.", "All of one atom's couplings add up to: Co +3.21 meV.", "In the model this order is stable against every small turn, so no spiral, canting or other order lies lower.", "The magnons are from linear spin-wave theory without anisotropy. Their stiffness is the geometric mean of three principal values that run from 6.6 to 29 meV Å²."]}, "run_times": {"this_property": ["r²SCAN+U single point, 17 runs (spin-polarised): from 14 s (20 atoms, 48 k-points) to 41 s (40 atoms, 24 k-points) on 16 vCPUs (AMD EPYC), summing to 6.6 min.", "r²SCAN+U single point (20 atoms, 48 k-points, spin-polarised): 25 s on 4 vCPUs (AMD EPYC).", "UppASD, classical Heisenberg Monte Carlo temperature scan with the model's ground state and spin waves (2 spins and 14 couplings per cell, supercells of some thousands of spins): 19 s on 16 vCPUs (AMD EPYC).", "Together these used 1.9 vCPU-hours."]}}